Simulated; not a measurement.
{"material": "amorphous SiO₂/largely crystalline HfO₂ with an oxide layer of 75% Ti and 25% Ga", "family": "dipole layers between amorphous silica and largely crystalline hafnia", "design": {"dopant": "Ga", "codopant": "Ti", "share": 75}, "added_cations_1e14_per_cm2": {"Ga": 1.81, "Ti": 5.44}, "method": "Learned potentials made this structure. NEP89 quenched the two films, and PET-MAD relaxed them, and then, with every mass set to 25 u, melted the middle of the stack at 5000 K, held it at 3200 K for 4.5 ps, cooled it to 1400 K in 9 ps and then to 100 K, and relaxed it. r²SCAN at 500 eV (PAW, Γ point, dipole correction) then relaxed it for up to 12 steps, towards 0.12 eV/Å. Atoms tagged 0 stayed where the potentials put them, and those tagged 2 moved as one body. The undoped stacks' and crystalline oxides' values were calculated beforehand in the DFT code, with the same PAW files. A threshold shift is the vacuum step of a blank, which is the same stack with a layer of HfO₂, less this stack's.", "check_against_measurements": "This method missed its check: for six elements, differences between mean shifts were 0.32 V off, where 0.25 was allowed and predicting no change gives 0.44. That supports a large change's direction, and not its size. The other quantities are unchecked. No measured shift was compared for Ga. Measured with Ti alone, in other stacks: about +0.25 V for 1 nm of its oxide (Maeng et al., Applied Physics Letters 96, 082905, 2010).", "limits": "There is no silicon channel, gate metal or fixed charge, and the layer was put at the interface by hand. The potentials have no explicit long-range electrostatics. PET-MAD's energies favour large dipoles more than r²SCAN's do, so it probably exaggerates differences between layers. The slab's free faces can set its gap. The melt's height is fixed by an assumed volume for each oxide, which the added thickness mostly repeats.", "note": "This is one small glass. Its step scatters from glass to glass by 0.6 to 1.2 V, depending on the layer, so only the mean of many is a prediction. A state's shares are as the DFT code divides it among the atoms, and another division would give other shares.", "zero_of_the_shifts": "The blank only adds HfO₂ to HfO₂, which should shift nothing, yet its vacuum step lies 0.26 ± 0.05 V from that of the stack with no layer, for an unknown cause. So the zero of these shifts is unsure by about that much, and those from the blank were mostly more negative than the measured ones.", "threshold_shift_of_all_cells_V": {"mean": 0.003, "standard_error": 0.065, "cells": 126, "mean_from_the_stack_with_no_layer": 0.259}, "r2SCAN": {"vacuum_step_hafnia_less_silica_eV": -1.645, "slab_gap_eV": 2.82, "highest_filled_state_shares": {"O": 0.95, "Si": 0.03, "Hf": 0.01, "Ti": 0.01, "Ga": 0.0}, "lowest_empty_state_shares": {"O": 0.19, "Si": 0.0, "Hf": 0.04, "Ti": 0.76, "Ga": 0.0}, "threshold_shift_V": 0.618, "largest_force_left_eV_per_angstrom": 0.067, "dopants": {"Ga": {"effective_coordination_number": 3.96, "oxygen_bond_angstrom": 1.832, "share_of_its_oxygens_on_Si": 0.38, "share_of_its_oxygens_on_Hf": 0.62}, "Ti": {"effective_coordination_number": 4.23, "oxygen_bond_angstrom": 1.849, "share_of_its_oxygens_on_Si": 0.35, "share_of_its_oxygens_on_Hf": 0.57}}, "Si_O_Si_bridges": 40, "oxygens_on_one_Si": 16, "O_O_bonds": 0}, "structure_from_the_learned_potentials": {"cell_angstrom": [10.5, 10.5, 29.0], "elements": "O Si O Si O O O O O O Si O Si O O O O Si O Si O O O Si O O Si O O O O Si Si Si O O Si O Si O O O O O O O Si Si Si O Si O Si Si O Si O O O O Si O Si Si O O O O O O Si O O Hf O O O O O O O Hf O O Hf O O Hf Hf Hf Hf O O O O O Hf O O O O O Hf O Hf Hf Hf O Hf O Hf Hf O O O Hf O Hf Hf O O O O Hf O O O O O O Hf O O Hf O O Hf O O Hf Hf O O O O Ti O Ti O O O O Ga O O Ti O O O O O Ti O Ti Ti O Ga", "tags": "10001100010110110101101110011001111100011100111000100111100001000000010011211212221112221112221121211221212112211211211221221222211222112112221111111111111111111111111", "positions_angstrom": [[0.966, 3.229, 10.497], [8.499, 0.38, 6.578], [6.005, 5.307, 8.17], [9.253, 5.872, 7.113], [6.577, 2.248, 12.237], [7.116, 3.643, 9.83], [2.183, 1.842, 8.358], [8.112, 10.235, 8.021], [0.698, 2.908, 6.438], [6.76, 8.714, 9.146], [9.8, 2.844, 7.285], [6.559, 5.645, 18.001], [0.989, 1.89, 9.518], [5.594, 0.103, 7.551], [2.972, 3.529, 12.138], [7.767, 10.455, 11.946], [1.512, 9.627, 8.027], [5.052, 10.342, 14.227], [10.091, 1.973, 8.622], [8.065, 7.751, 9.448], [4.476, 4.035, 10.028], [7.318, 10.379, 5.566], [6.209, 0.692, 10.064], [4.09, 4.529, 11.527], [4.829, 3.702, 16.239], [7.854, 5.862, 6.28], [1.434, 7.113, 6.264], [6.323, 0.169, 18.086], [3.179, 8.215, 9.87], [1.994, 0.681, 5.998], [9.397, 4.352, 7.651], [8.823, 9.238, 11.859], [1.332, 1.67, 14.112], [1.344, 3.67, 12.034], [10.315, 6.54, 14.537], [5.155, 0.158, 12.605], [5.011, 2.874, 6.363], [5.503, 6.865, 6.062], [4.252, 7.87, 6.07], [7.452, 6.602, 10.397], [1.948, 0.615, 13.059], [1.101, 0.608, 10.516], [9.069, 6.907, 8.376], [4.816, 9.271, 5.354], [9.078, 8.656, 10.366], [10.219, 9.822, 12.404], [6.733, 3.686, 12.949], [2.5, 8.381, 8.419], [2.096, 2.129, 6.754], [8.59, 2.023, 6.555], [1.215, 10.246, 11.916], [5.71, 4.23, 5.782], [5.738, 3.947, 9.046], [1.195, 5.921, 13.944], [8.07, 4.467, 12.459], [6.397, 0.752, 11.701], [0.936, 5.179, 12.507], [1.685, 7.072, 7.883], [0.053, 6.23, 6.145], [9.991, 10.393, 6.272], [1.025, 9.971, 6.497], [3.397, 5.974, 11.397], [6.66, 10.376, 8.733], [6.28, 5.552, 6.569], [3.852, 8.416, 7.537], [5.303, 1.534, 5.481], [3.381, 3.003, 6.329], [5.571, 2.79, 7.907], [1.128, 8.597, 5.669], [0.595, 2.742, 13.123], [5.718, 0.02, 5.928], [2.946, 6.941, 5.578], [1.018, 0.044, 19.806], [9.641, 7.4, 16.15], [6.38, 9.2, 21.826], [4.582, 2.535, 19.498], [9.404, 5.968, 17.654], [6.378, 3.953, 21.827], [8.666, 9.203, 16.156], [8.131, 3.627, 23.638], [8.13, 8.878, 23.639], [4.628, 5.067, 22.12], [1.029, 8.329, 16.279], [9.594, 0.511, 17.809], [6.319, 1.655, 19.495], [9.879, 9.201, 21.822], [1.137, 1.185, 23.585], [8.129, 10.316, 22.112], [2.918, 3.77, 16.28], [9.805, 6.812, 19.544], [8.185, 4.172, 18.368], [9.882, 1.226, 21.631], [4.631, 1.185, 23.585], [2.877, 3.954, 21.828], [5.253, 1.148, 15.138], [2.975, 10.491, 18.015], [4.631, 10.315, 22.113], [6.281, 8.283, 17.457], [1.128, 3.625, 23.646], [9.869, 8.42, 18.25], [1.889, 5.095, 15.156], [6.38, 6.477, 21.636], [2.879, 7.731, 23.217], [6.842, 2.833, 17.685], [2.879, 2.478, 23.212], [4.686, 9.41, 18.369], [9.88, 2.48, 23.213], [2.519, 5.187, 17.942], [2.938, 7.9, 15.47], [1.125, 8.878, 23.64], [1.129, 5.065, 22.12], [9.893, 1.602, 19.559], [8.206, 5.359, 20.006], [2.882, 1.231, 21.625], [10.001, 3.325, 18.203], [2.99, 6.487, 19.388], [4.625, 3.625, 23.641], [2.878, 1.512, 19.466], [8.017, 9.417, 18.317], [9.883, 3.95, 21.826], [8.122, 1.188, 23.583], [0.965, 5.37, 19.962], [1.136, 6.437, 23.589], [1.128, 10.317, 22.112], [4.654, 6.831, 15.6], [2.884, 6.481, 21.633], [2.878, 9.205, 21.83], [9.879, 6.477, 21.636], [8.131, 6.437, 23.591], [1.348, 7.763, 19.604], [1.346, 9.181, 18.24], [6.378, 1.227, 21.627], [4.631, 8.874, 23.639], [6.38, 7.729, 23.217], [2.463, 2.338, 15.003], [8.108, 2.69, 19.822], [9.88, 7.733, 23.215], [2.259, 2.633, 17.81], [4.716, 5.408, 20.013], [6.378, 2.48, 23.21], [8.131, 5.067, 22.118], [4.63, 6.434, 23.595], [3.159, 7.989, 17.713], [4.614, 0.032, 20.017], [7.831, 7.807, 19.587], [3.459, 7.758, 11.625], [7.927, 1.518, 15.67], [6.224, 6.584, 19.692], [8.155, 8.079, 12.796], [2.087, 8.913, 11.918], [1.163, 2.575, 20.056], [3.743, 9.53, 14.79], [7.836, 4.954, 10.778], [5.43, 4.572, 12.45], [6.301, 9.299, 14.489], [6.604, 7.768, 13.652], [0.24, 0.922, 15.043], [7.498, 6.839, 15.283], [2.301, 7.134, 13.748], [8.21, 0.087, 19.965], [4.81, 7.81, 19.629], [6.182, 6.723, 16.517], [5.141, 7.781, 12.542], [6.21, 2.533, 15.87], [9.254, 0.494, 15.963], [6.802, 3.627, 14.544], [1.205, 3.948, 18.754]]}, "structure_after_r2SCAN": {"cell_angstrom": [10.5, 10.5, 29.0], "elements": "O Si O Si O O O O O O Si O Si O O O O Si O Si O O O Si O O Si O O O O Si Si Si O O Si O Si O O O O O O O Si Si Si O Si O Si Si O Si O O O O Si O Si Si O O O O O O Si O O Hf O O O O O O O Hf O O Hf O O Hf Hf Hf Hf O O O O O Hf O O O O O Hf O Hf Hf Hf O Hf O Hf Hf O O O Hf O Hf Hf O O O O Hf O O O O O O Hf O O Hf O O Hf O O Hf Hf O O O O Ti O Ti O O O O Ga O O Ti O O O O O Ti O Ti Ti O Ga", "tags": "10001100010110110101101110011001111100011100111000100111100001000000010011211212221112221112221121211221212112211211211221221222211222112112221111111111111111111111111", "positions_angstrom": [[0.984, 3.227, 10.425], [8.499, 0.38, 6.578], [6.005, 5.307, 8.17], [9.253, 5.872, 7.113], [6.485, 2.268, 12.236], [7.121, 3.649, 9.82], [2.183, 1.842, 8.358], [8.112, 10.235, 8.021], [0.698, 2.908, 6.438], [6.753, 8.724, 9.163], [9.8, 2.844, 7.285], [6.346, 5.576, 17.789], [0.987, 1.878, 9.491], [5.594, 0.103, 7.551], [2.93, 3.543, 12.142], [7.708, 10.504, 11.908], [1.512, 9.627, 8.027], [4.915, 10.321, 14.085], [10.091, 1.973, 8.622], [8.071, 7.765, 9.44], [4.474, 4.005, 10.027], [7.318, 10.379, 5.566], [6.183, 0.736, 10.02], [4.051, 4.525, 11.504], [4.679, 3.717, 16.038], [7.854, 5.862, 6.28], [1.434, 7.113, 6.264], [6.086, 0.109, 17.842], [3.183, 8.232, 9.862], [1.994, 0.681, 5.998], [9.397, 4.352, 7.651], [8.781, 9.306, 11.804], [1.236, 1.642, 14.026], [1.306, 3.656, 11.959], [10.122, 6.524, 14.317], [5.056, 0.146, 12.47], [5.011, 2.874, 6.363], [5.503, 6.865, 6.062], [4.252, 7.87, 6.07], [7.495, 6.621, 10.417], [1.916, 0.593, 13.003], [1.068, 0.594, 10.472], [9.069, 6.907, 8.376], [4.816, 9.271, 5.354], [9.076, 8.712, 10.327], [10.149, 9.906, 12.384], [6.688, 3.718, 12.914], [2.5, 8.381, 8.419], [2.096, 2.129, 6.754], [8.59, 2.023, 6.555], [1.155, 10.242, 11.864], [5.71, 4.23, 5.782], [5.738, 3.947, 9.046], [1.016, 5.903, 13.77], [8.04, 4.462, 12.432], [6.331, 0.788, 11.651], [0.807, 5.157, 12.338], [1.685, 7.072, 7.883], [0.053, 6.23, 6.145], [9.991, 10.393, 6.272], [1.025, 9.971, 6.497], [3.333, 5.949, 11.324], [6.66, 10.376, 8.733], [6.28, 5.552, 6.569], [3.852, 8.416, 7.537], [5.303, 1.534, 5.481], [3.381, 3.003, 6.329], [5.571, 2.79, 7.907], [1.128, 8.597, 5.669], [0.533, 2.72, 13.022], [5.718, 0.02, 5.928], [2.946, 6.941, 5.578], [0.77, 0.003, 19.59], [9.437, 7.35, 15.938], [6.136, 9.157, 21.592], [4.384, 2.468, 19.292], [9.184, 5.912, 17.433], [6.134, 3.911, 21.594], [8.466, 9.138, 15.929], [7.886, 3.584, 23.405], [7.886, 8.836, 23.405], [4.384, 5.025, 21.887], [0.802, 8.301, 16.069], [9.367, 0.444, 17.595], [6.123, 1.59, 19.27], [9.635, 9.159, 21.589], [0.892, 1.142, 23.352], [7.884, 10.274, 21.879], [2.769, 3.805, 16.118], [9.567, 6.772, 19.32], [7.982, 4.127, 18.157], [9.638, 1.184, 21.398], [4.386, 1.142, 23.352], [2.632, 3.912, 21.594], [5.058, 1.153, 14.965], [2.733, 10.46, 17.793], [4.386, 10.272, 21.88], [6.045, 8.198, 17.222], [0.883, 3.582, 23.412], [9.633, 8.368, 18.032], [1.671, 5.046, 14.972], [6.135, 6.435, 21.402], [2.634, 7.688, 22.984], [6.648, 2.762, 17.496], [2.634, 2.436, 22.979], [4.447, 9.373, 18.134], [9.635, 2.438, 22.98], [2.286, 5.194, 17.738], [2.731, 7.888, 15.317], [0.88, 8.836, 23.406], [0.885, 5.023, 21.887], [9.668, 1.563, 19.334], [7.968, 5.321, 19.781], [2.637, 1.189, 21.392], [9.786, 3.266, 17.974], [2.755, 6.484, 19.174], [4.381, 3.582, 23.408], [2.662, 1.477, 19.242], [7.774, 9.363, 18.077], [9.638, 3.908, 21.593], [7.878, 1.146, 23.349], [0.709, 5.324, 19.733], [0.891, 6.395, 23.356], [0.884, 10.275, 21.879], [4.343, 6.701, 15.515], [2.64, 6.438, 21.4], [2.633, 9.163, 21.597], [9.634, 6.434, 21.402], [7.887, 6.394, 23.358], [1.101, 7.731, 19.395], [1.092, 9.156, 18.036], [6.133, 1.185, 21.393], [4.386, 8.832, 23.405], [6.136, 7.686, 22.984], [2.347, 2.309, 14.933], [7.896, 2.661, 19.623], [9.635, 7.691, 22.981], [2.095, 2.647, 17.632], [4.476, 5.375, 19.776], [6.133, 2.437, 22.977], [7.887, 5.024, 21.885], [4.385, 6.392, 23.362], [2.901, 7.966, 17.523], [4.378, -0.036, 19.785], [7.587, 7.768, 19.345], [3.356, 7.726, 11.601], [7.731, 1.432, 15.453], [5.988, 6.527, 19.462], [8.132, 8.136, 12.734], [1.95, 8.871, 11.846], [0.933, 2.53, 19.841], [3.629, 9.48, 14.659], [7.857, 4.958, 10.749], [5.384, 4.61, 12.434], [6.179, 9.307, 14.372], [6.548, 7.8, 13.506], [0.112, 0.901, 14.923], [7.262, 6.795, 15.067], [2.149, 7.094, 13.596], [7.946, 0.053, 19.722], [4.58, 7.768, 19.389], [5.933, 6.628, 16.308], [5.048, 7.765, 12.46], [6.038, 2.514, 15.706], [9.074, 0.428, 15.74], [6.761, 3.683, 14.513], [0.978, 3.909, 18.536]]}, "run_times": ["melt and quench of 2 cells with the learned potential PET-MAD, 64 runs (167 atoms): 2,525 to 5,817 s each on 4 vCPUs (AMD EPYC, Intel Xeon).", "r²SCAN relaxation, 128 runs (167 atoms): 104 to 1,191 s each on 16 vCPUs (AMD EPYC, Intel Xeon).", "HSE06 single point, 4 runs (167 atoms): 773 to 1,158 s each on 16 vCPUs (Intel Xeon)."]}